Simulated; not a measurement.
{"formula": "KErSe2", "space_group": "R-3m", "property": "band gap", "method": {"name": "HSE06, without phonons or spin–orbit coupling", "program": "our DFT code", "known_error": "In our tests on six semiconductors with 4f electrons in the core, HSE06's gap was narrower than the measured one, mostly an edge of absorption, by 0.35 eV on average and by up to 0.6."}, "notes": ["Real 4f levels can lie within the gap, and absorb light below it.", "Coordinates of k are in the reciprocal axes of the conventional cell.", "The remaining notes are on the crystal's structure and ground state.", "Er is calculated as trivalent, with its 4f electrons held in the core, so their moment and levels are left out. Its PAW file is pslibrary's, regenerated with an added f projector that was set by agreement with VASP."], "values": {"band_gap_eV": 2.74, "gap_type": "indirect", "valence_top_at": "Γ", "conduction_bottom_at": "zone-boundary point k = (0, 0.5, 1)", "least_direct_gap_eV": 3.7, "least_direct_gap_at": "zone-boundary point k = (0, 0.5, 1)"}, "structure": {"cell": {"a": 4.13, "c": 22.641}, "sites": [["K", "3a", 0, 0, 0], ["Er", "3b", 0, 0, 0.5], ["Se", "6c", 0, 0, 0.2353]], "relaxed_in": "r²SCAN+rVV10", "starting_structure": "a calculated one, made by putting other elements into a structure from the Materials Project or the Crystallography Open Database and relaxing it with the learned potential PET-OMat"}, "ground_state": {"method": "r²SCAN+rVV10", "program": "our DFT code", "energy_above_hull_meV_per_atom": 0, "band_gap_eV": 2.28, "magnetic_order_without_4f_moments": "none"}, "run_times": {"this_property": ["Our DFT code, HSE06 single point with band energies (4 atoms, 100 k-points, bands at 2 k-points): 15 s on 16 vCPUs (AMD EPYC)."]}}